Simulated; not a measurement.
{"formula": "Mg3MnCl8", "space_group": "R-3m", "property": "refractive index and optical absorption", "method": {"name": "r²SCAN+U+rVV10 by independent particles, moved to HSE06's gap, without excitons, local fields, phonons or spin–orbit coupling", "program": "dft", "known_error": "We have no test on magnets, and in our tests on 54 other crystals with direct gaps over 1.2 eV, it missed the refractive index measured below the gap by 3% on average."}, "notes": ["In a magnet one shift for all transitions is crude, and those within an ion's own shell, which colour many such crystals, are missing. Local fields would lower the index and the absorption most for light polarised perpendicular to its layers. In our tests on four layered semiconductors, that index less the one within the layers was 0.2 to 0.6 too high, so a large birefringence may be half the real one, and a small one many times too small or of the wrong sign.", "The onsets share the error of HSE06's gap. We have no test on such salts of divalent manganese, and in our tests on ten ionic halides without moments, to which it gave 4 to 6 eV, HSE06 was 1.1 to 2.6 eV narrower than the measured band gap.", "The remaining notes are on the crystal's structure and ground state.", "In our tests on five chlorides and bromides, the gap in r²SCAN with a U was up to 1.5 eV too narrow.", "r²SCAN+U+rVV10 can choose the wrong magnetic order, or give one to a crystal that really has none."], "structure": {"cell": {"a": 7.281, "c": 17.5}, "sites": [["Mg", "9d", 0.5, 0, 0.5], ["Mn", "3b", 0, 0, 0.5], ["Cl", "6c", 0, 0, 0.2448], ["Cl", "18h", 0.1645, 0.8355, 0.088]], "relaxed_in": "r²SCAN+U+rVV10 (U = 1.7 eV on Mn)", "starting_structure": "a calculated one from the Alexandria database"}, "values": {"refractive_index_at_long_wavelengths": 1.73, "electronic_permittivity": 2.98, "refractive_index_at_589_nm": 1.75, "refractive_index_at_589_nm_by_polarisation": {"across c": 1.76, "along c": 1.73}, "birefringence_at_long_wavelengths": 0.03, "birefringence_at_589_nm": 0.032, "abbe_number": 51, "onset_of_direct_absorption_at_1_per_μm_eV": 6.35, "onset_above_band_gap_eV": 0.94, "onset_of_direct_absorption_at_10_per_μm_eV": 7.2, "direct_absorption_at_589_nm_per_μm": 0, "efficiency_of_an_ideal_solar_cell_0.5_μm_thick_by_direct_absorption_percent": 0.0}, "ground_state": {"method": "r²SCAN+U+rVV10", "program": "dft", "energy_above_hull_meV_per_atom": 1, "magnetic_order": "antiferromagnetic"}, "notes_on_the_results": {"notes": ["Every transition is moved up by 0.89 eV, which makes the least direct gap 5.41 eV, as in HSE06. That is also its band gap.", "The transition across r²SCAN+U+rVV10's least direct gap is forbidden or nearly so: its Kane energy 2|p|²/m is under 0.01 eV. The first transition at that point whose mean Kane energy is 1 eV or more lies 1.69 eV higher.", "Direct absorption that is under 1 per μm, but can still matter in a thick piece, begins at the least direct gap of 5.41 eV.", "Some polarisation reaches 1 per μm at 6.22 eV, and at 6.42 eV all of them do, a spread of 0.20 eV. By axis, it is first reached at 6.30 eV across c and 6.42 eV along c.", "Up to 12 eV, the mean ε₂, smoothed by 0.1 eV, has a peak of 5.9 at 11.1 eV.", "The remaining notes are on the crystal's structure and ground state.", "The crystal's relaxation began in space group C2/m with 12 atoms in the primitive cell, and ended within 0.03 Å of the higher symmetry of space group R-3m.", "The spins lie 7.2 Å or more apart and hardly couple, so they would be paramagnetic at all but the lowest temperatures."]}, "run_times": {"this_property": ["HSE06 single point with band energies (24 atoms, 12 k-points, bands at 6 k-points, spin-polarised): 44 s on 16 vCPUs (AMD EPYC).", "r²SCAN+U+rVV10 single point with independent-particle optics (24 atoms, 72 k-points, 36-point k-mesh for the optics, 211 bands, k·p interpolation between the k-points, spin-polarised): 1.9 min on 16 vCPUs (Intel Xeon).", "r²SCAN+U+rVV10 single point with independent-particle optics (24 atoms, 72 k-points, 1 k-point for the optics, 68 empty bands, spin-polarised): 54 s on 16 vCPUs (Intel Xeon).", "Together these used 57 vCPU-minutes."]}}